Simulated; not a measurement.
{"formula": "Sc4ZnSnN2", "space_group": "P-6m2", "property": "optical response and colour of a metal", "method": {"name": "r²SCAN", "program": "dft", "known_error": "In our tests on 21 metals, its reflectance near 633 nm missed the measured one by 4 percentage points in the median, but by 19 to 28 in copper, TiN and AuAl₂, and in an earlier test by 38 in VN."}, "notes": ["The spectrum is that of independent particles, without local fields or spin–orbit coupling. The free electrons' damping isn't calculated, but taken as 0.1 eV. The transitions between bands are smeared by 0.1 eV, and their lifetimes, which would smooth peaks and dips, are left out.", "A reflectance is a flat surface's at normal incidence, and the colour is that of its mirror reflection in daylight. They and ε are means over polarisations. The film is free-standing and has that mean ε, and the sunlight is AM1.5G. The sphere is far smaller than the wavelength, and a value for a range is a mean over photon energy.", "The lowest plasmon is taken as the first energy at which ε₁ rises through zero with an ε₂ under 2, or under 5 if that zero is sharp. The strongest peak of energy loss can lie far higher. Over 8 eV ε₁ often grazes zero, so the plasmon can be many eV wide, and another zero could have counted. Its energy hasn't been tested against measurement."], "structure": {"cell": {"a": 3.261, "c": 14.204}, "sites": [["Sc", "2g", 0, 0, 0.328], ["Sc", "2h", "1/3", "2/3", 0.1574], ["Zn", "1a", 0, 0, 0], ["Sn", "1d", "1/3", "2/3", 0.5], ["N", "2i", "2/3", "1/3", 0.2475]], "relaxed_in": "r²SCAN", "starting_structure": "a calculated one from the Open Quantum Materials Database"}, "values": {"unscreened_plasma_energy_of_free_electrons_eV": 3.38, "least_unscreened_plasma_energy_over_polarisations_eV": 1.4, "polarisation_of_plasmon_and_onset": "across c", "lowest_plasmon_eV": 13.27, "interband_onset_eV": null, "reflectance_percent": {"450 nm": 38, "550 nm": 46, "633 nm": 55, "650 nm": 55}, "permittivity_at_633_nm": {"ε1": -1.5, "ε2": 12}, "interband_ε2": {"0.5 eV": 42, "0.75 eV": 44, "1 eV": 41, "1.25 eV": 22, "1.5 eV": 18, "2 eV": 12, "3 eV": 9.3, "5 eV": 8.5}, "plasmonic_quality_−ε1/ε2_at_633_nm": 0.12, "colour_CIELAB": {"L*": 74, "a*": 4, "b*": 11, "C*": 11}, "sunlight_absorbed_by_an_opaque_piece_percent": 46, "daylight_through_a_10_nm_film_percent": 41, "width_of_hyperbolic_range_eV": 0.0, "absorption_of_a_small_sphere_in_water_um2_per_um3": {"400 to 700 nm": 23, "700 to 1350 nm": 5.8}, "mean_interband_ε2_from_800_to_2500_nm": 33}, "ground_state": {"method": "r²SCAN", "program": "dft", "energy_above_hull_meV_per_atom": 137, "magnetic_order": "none"}, "notes_on_the_results": {"notes": ["The free electrons' plasma energy is 3.38 eV (4.0 across c and 1.4 along c). The plasmon is given for light polarised across c, where the crystal conducts best. That polarisation's ε₁ first rises through zero at 2.83 eV, but with an ε₂ of 7.3 that is too damped to count as a plasmon. The lowest zero that is sharp, or has little loss, is the plasmon at 13.27 eV.", "Up to 8 eV, the mean ε₂ of the transitions between bands has local peaks of 10 at 3.8 eV, 8.6 at 4.9 eV and 6.3 at 7.2 eV. For light polarised across c, the ε₂ of the transitions between bands is already over 1 at 0.3 eV, the lowest energy that is looked at, so no onset is given. A clear window, in which it stays under 1 just above the plasmon, is looked for only where the plasmon lies under 5 eV.", "At 633 nm, by axis, ε is −7.0 + 11i across c and 9.6 + 15i along c. Depending on the polarisation, it reflects 61% across c and 44% along c, a contrast of 17 points.", "The absorption of a small sphere of it in water has no strong, clear peak between 0.5 and 5 eV, but rises to 54 μm² per μm³ by 5 eV. The sphere's plasmon needs ε₁ near −3.5 and a small ε₂.", "From 0.82 eV to 2.83 eV, ε₁ is negative for one polarisation and positive for another, and that is the widest of several such stretches. But to count as hyperbolic it has to be larger in size than ε₂ in both, and no such range is 0.05 eV wide. Within that stretch it comes nearest at 1.76 eV, where ε is −11 + 13i across c and 8.6 + 9.4i along c."]}, "run_times": {"this_property": ["r²SCAN single point with independent-particle optics (8 atoms, 507 k-points, 101 bands, k·p interpolation between the k-points): 73 s on 4 vCPUs (Intel Xeon)."]}}